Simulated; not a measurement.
{"formula": "Ca2Pd3GaAl4", "space_group": "P-4m2", "property": "Bader charges", "method": {"name": "r²SCAN, with Bader's analysis of the density", "program": "our DFT code", "known_error": "In our tests on over 100 crystals, our DFT code's and VASP's mean charges of an element differed by 0.01 e in the median, and by about 0.3 e at most, in perchlorates, where our DFT code's match a calculation with all the electrons."}, "notes": ["Sites are numbered by element in the order of the structure's list, and are given only where an element's atoms differ by 0.05 e or more.", "A Bader charge is not an oxidation state: in a salt it's usually smaller, and in an alloy it also counts how the atoms share the space.", "Our own script averages the atoms' charges, and gives any maximum of the density on a bond between two like atoms of a non-metal or metalloid to those atoms.", "Electrons between the atoms, as in an electride, count as an atom's unless the density has a maximum there."], "values": {"mean_charges_e": {"Ca": 1.41, "Pd": -2.4, "Ga": -1.13, "Al": 1.38}, "charges_of_unlike_sites_e": {"Pd1": -1.7, "Pd2": -2.76, "Al1": 1.52, "Al2": 1.52, "Al3": 1.24}, "mean_basin_volumes_Å3": {"Ca": 14.1, "Pd": 31.7, "Ga": 24.3, "Al": 10.8}}, "structure": {"cell": {"a": 4.227, "c": 10.665}, "sites": [["Ca", "2g", 0, 0.5, 0.2484], ["Pd", "1a", 0, 0, 0], ["Pd", "2g", 0, 0.5, 0.6299], ["Ga", "1b", 0.5, 0.5, 0], ["Al", "1c", 0.5, 0.5, 0.5], ["Al", "1d", 0, 0, 0.5], ["Al", "2g", 0, 0.5, 0.8641]], "relaxed_in": "r²SCAN", "starting_structure": "a calculated one from the Alexandria database"}, "ground_state": {"method": "r²SCAN", "program": "our DFT code", "energy_above_hull_meV_per_atom": 88, "magnetic_order": "none"}, "run_times": {"this_property": ["Our DFT code, r²SCAN single point with Bader charges (10 atoms, 432 k-points): 41 s on 4 vCPUs (AMD EPYC)."]}}